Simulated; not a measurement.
{"formula": "RbKCaH4", "space_group": "I4mm", "property": "relaxed structure and formation energy", "method": {"name": "r²SCAN", "program": "dft", "known_error": "On compounds other than oxides and halides in our tests, it missed measured formation enthalpies by 0.06 eV per atom and volumes by 1.6% on average. Its competing phases and elements may have used any of our builds. Put on one zero, their energies agreed within 0.13 meV per atom in nine of ten, but about one magnetic run in fifty ended in another state."}, "notes": ["A learned potential took the relaxation's first steps, and DFT finished it. No distortion of lower symmetry was looked for, except any that an order of spins or orbitals brings, so the crystal may be unstable against one.", "The hull is built from a list of measured and predicted phases of these elements, in the same method. Most of those were relaxed by a learned potential and then loosely by DFT, which in a few left the potential's cell as it was.", "The formation energy leaves out zero-point energy, which matters with so much hydrogen.", "A label such as H1 counts that element's sites, in the structure's order.", "The formation energy is relative to bcc Rb, bcc K, fcc Ca and H₂ molecules.", "Our list of phases has no other structure of this formula, so none was compared.", "The gap in r²SCAN is typically 20 to 30% too narrow, by our tests."], "structure": {"cell": {"a": 4.441, "c": 14.479}, "sites": [["Rb", "2a", 0, 0, 0], ["K", "2a", 0, 0, 0.2956], ["Ca", "2a", 0, 0, 0.6496], ["H", "2a", 0, 0, 0.4892], ["H", "2a", 0, 0, 0.8066], ["H", "4b", 0, 0.5, 0.1521]], "relaxed_in": "r²SCAN", "before_relaxation": {"source": "a calculated one from the Alexandria database", "space_group": "I4mm", "cell": {"a": 4.436, "c": 14.389}, "sites": [["Rb", "2a", 0, 0, 0], ["K", "2a", 0, 0, 0.2969], ["Ca", "2a", 0, 0, 0.6502], ["H", "2a", 0, 0, 0.4891], ["H", "2a", 0, 0, 0.8079], ["H", "4b", 0, 0.5, 0.1531]]}}, "values": {"formation_energy_eV_per_atom": -0.427, "energy_above_hull_meV_per_atom": 18, "cohesive_energy_eV_per_atom": 2.29, "band_gap_eV": 3.84, "gap_is_direct": false, "least_direct_gap_eV": 3.86, "density_g_per_cm3": 1.96, "volume_Å3_per_atom": 20.4, "magnetic_order": "none", "dimensions_of_bonding": 3, "is_polar": true, "nearest_neighbours_Å": {"Ca–H": 2.22, "K–H": 2.8, "Rb–H": 2.8}, "neighbours": {"Rb": "9 H (1 at 2.80, 4 at 3.13 and 4 at 3.14 Å)", "K": "9 H (1 at 2.80, 4 at 3.04 and 4 at 3.14 Å)", "Ca": "6 H (4 at 2.22, 1 at 2.27 and 1 at 2.32 Å) [CaH₆ octahedron]", "H1": "1 Ca at 2.32 Å, 1 K at 2.80 Å and 4 Rb at 3.14 Å", "H2": "1 Ca at 2.27 Å, 1 Rb at 2.80 Å and 4 K at 3.14 Å", "H3": "2 Ca at 2.22 Å (178° apart), 2 K at 3.04 Å and 2 Rb at 3.13 Å"}, "shortest_distances_of_other_pairs_Å": {"K–Ca": 3.79, "Rb–Ca": 3.82}, "lowest_mixture_of_other_formulas": [{"formula": "CaH2", "space_group": "Pnma", "share_of_atoms": 0.429, "formation_energy_eV_per_atom": -0.673, "structure_is_from": "the Materials Project"}, {"formula": "KH", "space_group": "Fm-3m", "share_of_atoms": 0.286, "formation_energy_eV_per_atom": -0.292, "structure_is_from": "the Materials Project"}, {"formula": "RbH", "space_group": "Fm-3m", "share_of_atoms": 0.286, "formation_energy_eV_per_atom": -0.257, "structure_is_from": "the Materials Project"}], "energy_above_that_mixture_meV_per_atom": 18}, "notes_on_the_results": {"notes": ["Through its 6 H, Ca shares corners with 4 Ca (Ca–H–Ca 178°). That count leaves out Rb and K.", "No moments survive from a start with parallel spins.", "The band gap is indirect, from a point near k = (0.41, 0, 0) to the zone-boundary point k = (0.5, 0, 0.5). At their nearest, the two edges' k-points lie 0.25 Å⁻¹ apart. The least direct gap lies at the zone-boundary point k = (0.5, 0, 0.5). Here k is in the reciprocal axes of the conventional cell."]}, "run_times": {"relaxation_and_ground_state": ["The learned potential PET-MAD, first guess at the structure, which DFT may not use (7 atoms): 11 s on 4 vCPUs (Intel Xeon).", "r²SCAN single point, 2 runs (7 atoms): 3 s (75 k-points, spin-polarised) and 4 s (288 k-points) on 4 vCPUs (AMD EPYC).", "r²SCAN relaxation (7 atoms, 75 k-points, 4 steps): 7 s on 4 vCPUs (Intel Xeon).", "r²SCAN single point with band energies, 2 runs (7 atoms, 75 k-points): 4 s (bands at 35 k-points) and 5 s (bands at 55 k-points) on 4 vCPUs (AMD EPYC).", "Together these used 2.3 vCPU-minutes."]}}